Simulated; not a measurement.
{"what": "The passage of one Sb atom through monolayer GaS with no defect.", "series": ["Metals through monolayer GaS with no defect (the metal changes)", "Sb through openings in monolayer GaS (the opening changes)", "Sb through sheets with no defect (the sheet changes)"], "method": "Plane-wave PAW DFT in our DFT code, with a smooth cutoff about 360 eV, Gaussian smearing of 0.01 eV, a dipole correction and a search for lower electronic states at each minimum and top. Structures, and every value that names no other method, are from r²SCAN+rVV10 on Γ alone, at its own lattice constant. The values of HSE06+rVV10, rev-vdW-DF2, RPBE are single points at those structures, and not their own minima or saddles. HSE06's rVV10 has our DFT code's own fitted damping. RPBE has no dispersion. Each value under energies includes the change that r²SCAN+rVV10 gave on a Γ-centred 3×3 k-mesh. The periodic cell is neutral, with one guest, and the sheet free-standing, with no substrate, metal film or field. Energies are static, with no zero-point or thermal terms, and with collinear spin and no spin–orbit coupling.", "search": "The learned potential PET-MAD-S 1.6 proposed the structures: it dropped the atom on up to ten spots of each face (or of one, where they're alike) and put it at 16 random places in the sheet, all within 2.7 Å of the cell's middle, and relaxed 8 ways through, of which 3 had their minima relaxed in DFT. The minima and tops given here were then relaxed in r²SCAN+rVV10, with every atom free and the cell fixed, the tops by a climbing elastic band. The atom was also dropped on any of the usual sites that those lacked in r²SCAN+rVV10 itself. The path is the lowest over all those hops, which may be joined through copies by symmetry. Hops that looked far lower than the highest weren't climbed. No path was tried on which the atom stays behind in place of one of the sheet's, so a lower route may exist.", "lab_check": "The barriers are unchecked, as we found no measured one for a metal's passage through a known opening. Against related measurements, mostly on supported sheets or bulk crystals, r²SCAN+rVV10 missed two of our marks. Taking a top under the free atom's energy plus 0.3 eV as passable, it gave 4 of 5 reported outcomes (3 of them inferred with DFT's help), but not the only one that was blocked, Au at bilayer silica. For K on graphene it gave a binding 46% (0.46 eV) stronger, and a height just over 7% lower, than those on graphite, against marks of 25% and 7%. It met our marks on 6 bond lengths in graphene's holes (1.2% off on average; 4 are EXAFS fits of N-doped carbon powders) and on adatoms' sites and magnetism (5 of 6 right, but not Co's site).", "known_errors": "The search can miss a lower path or minimum. A second one, with other random starts and twice the effort, moved 5 of 58 random cases' barriers by over 0.1 eV: one down by 0.4 eV (53%), and four up by 8 to 14%. Another learned potential led DFT to a barrier over 0.1 eV lower in 2 of 27 (by 4 to 5%), and to such a deeper minimum in 1 of 28 (by 7% of its binding). Cells about twice as large moved 10 barriers by 0.05 eV on average (1.5% of their mean, but 45% of the smallest), and their binding energies by up to 7%, though the cases that depend most on the k-mesh weren't among them. In 4 cases VASP, on the same structures, differed by up to 0.02 eV in the barrier (at most 8%) and up to 0.13 eV in the binding energy (29% of that one).", "definitions": "A minimum counts if the guest has pulled none of the sheet's atoms from its place, or else only where no other was found. A landing is the lowest such one that an atom dropped from that side relaxed into, which can lie within the sheet, or at which the proposed paths stopped at over 2.8 Å from the middle on that side, if the way from there has the same top. A barrier is the path's top over that landing, so it leaves out the energy to get away again afterwards. The binding energy is the free atom's and the empty sheet's, less that of the deepest minimum that counts, which needn't lie on the path. A height is over the sheet's middle plane, as that lies about the atom. The solid metal is rhombohedral Sb. An atom is out of its place if it has lost over half of its bonds or, except at a landing, if the guest has taken its site. Such exchanges weren't searched for, and can lie much deeper.", "empty_sheet": {"cell": "Ga32S32", "unstrained_lattice_constant_A": 3.577, "faces_are_alike": true, "widest_straight_channel_radius_to_the_nuclei_A": 2.06, "cell_moment_muB": {"r²SCAN+rVV10": 0.0, "HSE06+rVV10": 0.0, "rev-vdW-DF2": 0.0, "RPBE": 0.0}, "highest_filled_and_lowest_empty_level_from_the_upper_vacuum_eV": {"r²SCAN+rVV10": [-6.58, -3.68], "HSE06+rVV10": [-6.94, -3.62]}}, "free_atom_moment_muB": {"r²SCAN+rVV10": 3.0, "HSE06+rVV10": 3.0, "rev-vdW-DF2": 3.0, "RPBE": 3.0}, "outcome": "In r²SCAN+rVV10 the cell's moment is 3 μB at the upper landing and 1 at the top, so the barrier assumes that the spin changes freely on the way.", "energies": {"barrier_from_above_eV": {"r²SCAN+rVV10": 2.77, "HSE06+rVV10": 2.52, "rev-vdW-DF2": 2.45, "RPBE": 3.0}, "binding_energy_eV": {"r²SCAN+rVV10": 0.18, "HSE06+rVV10": 0.22, "rev-vdW-DF2": 0.22, "RPBE": -0.09}, "top_over_the_free_atom_eV": {"r²SCAN+rVV10": 2.6, "HSE06+rVV10": 2.3, "rev-vdW-DF2": 2.23, "RPBE": 3.09}, "deepest_minimum_over_the_solid_metal_eV": {"r²SCAN+rVV10": 2.61}, "top_over_the_solid_metal_eV": {"r²SCAN+rVV10": 5.39}}, "agreement": {"barrier_from_above": "The 4 functionals span 0.55 eV (20% of r²SCAN+rVV10's value), and agree on the sign.", "binding_energy": "The 4 functionals span 0.31 eV (172% of r²SCAN+rVV10's value), and differ in sign.", "top_over_the_free_atom": "The 4 functionals span 0.86 eV (33% of r²SCAN+rVV10's value), and agree on the sign."}, "rates": {"about": "log₁₀ of the passages a second of an atom at the upper landing, by Arrhenius's law with an assumed, and not calculated, attempt frequency of 10¹³ per second. It leaves out getting away on the far side, and the atom's leaving by easier ways.", "at_100_C": {"r²SCAN+rVV10": -24.4, "HSE06+rVV10": -21.0, "rev-vdW-DF2": -20.1, "RPBE": -27.5, "spread_in_decades": 7.4}, "at_400_C": {"r²SCAN+rVV10": -7.7, "HSE06+rVV10": -5.9, "rev-vdW-DF2": -5.3, "RPBE": -9.5, "spread_in_decades": 4.1}}, "landing_from_above": {"height_A": 5.51, "nearest_neighbours_A": {"S": [3.82, 3.83, 3.84]}, "guest_hirshfeld_moment_muB": 2.79, "guest_bader_charge_e": 0.04, "largest_move_of_a_sheet_atom_A": 0.01, "cell_moment_muB": {"r²SCAN+rVV10": 3.0, "HSE06+rVV10": 3.0, "rev-vdW-DF2": 3.0, "RPBE": 3.0}, "highest_filled_and_lowest_empty_level_from_the_upper_vacuum_eV": {"r²SCAN+rVV10": [-5.61, -3.71], "HSE06+rVV10": [-5.89, -3.65]}}, "top_of_the_path": {"height_A": 0.15, "nearest_neighbours_A": {"S": [2.57], "Ga": [2.61, 2.64, 2.68]}, "guest_hirshfeld_moment_muB": 0.27, "guest_bader_charge_e": 0.15, "sheet_bonds_opened": ["Ga–S from 2.33 to 3.79 Å", "Ga–S from 2.33 to 3.71 Å"], "largest_move_of_a_sheet_atom_A": 1.02, "cell_moment_muB": {"r²SCAN+rVV10": 1.0, "HSE06+rVV10": 1.0, "rev-vdW-DF2": 1.0, "RPBE": 1.0}, "highest_filled_and_lowest_empty_level_from_the_upper_vacuum_eV": {"r²SCAN+rVV10": [-5.5, -4.89], "HSE06+rVV10": [-5.73, -4.8]}, "energy_of_bending_the_sheet_alone_eV": 4.61}, "path": {"about": "From above to below, in r²SCAN+rVV10, without the finer mesh. Energies count from the landing from above, and the images' include the smearing's entropy.", "steps": [{"minimum_eV": 0.0, "height_A": 5.51, "nearest_neighbours_A": {"S": [3.82, 3.83, 3.84]}}, {"hop": "climbed", "top_eV": 0.44, "images_height_A": [5.51, 5.6, 5.47, 4.9, 4.67], "images_eV": [0.0, 0.01, 0.06, 0.44, 0.3], "images_cell_moment_muB": [3.0, 3.0, 3.0, 1.0, 1.0]}, {"minimum_eV": 0.3, "height_A": 4.67, "nearest_neighbours_A": {"S": [2.46]}}, {"hop": "not climbed, as it looked far lower than the highest"}, {"minimum_eV": 0.81, "height_A": 3.26, "nearest_neighbours_A": {"S": [2.34], "Ga": [2.75, 2.76]}}, {"hop": "not climbed, as it looked far lower than the highest"}, {"minimum_eV": 0.77, "height_A": 2.4, "nearest_neighbours_A": {"S": [2.28], "Ga": [2.57, 2.58, 2.63]}}, {"hop": "climbed", "top_eV": 2.65, "images_height_A": [2.4, 1.74, 0.69, 0.15, -0.23, -0.75, -1.76, -2.1, -2.4], "images_eV": [0.77, 1.47, 2.0, 2.65, 2.62, 1.95, 1.44, 0.94, 0.77], "images_cell_moment_muB": [1.0, 1.0, 1.0, 1.0, 1.0, 1.0, 1.0, 1.0, 1.0]}, {"minimum_eV": 0.77, "height_A": -2.4, "nearest_neighbours_A": {"S": [2.28], "Ga": [2.57, 2.58, 2.63]}}, {"hop": "not climbed, as it looked far lower than the highest"}, {"minimum_eV": 0.81, "height_A": -3.26, "nearest_neighbours_A": {"S": [2.34], "Ga": [2.75, 2.76]}}, {"hop": "not climbed, as it looked far lower than the highest"}, {"minimum_eV": 0.3, "height_A": -4.67, "nearest_neighbours_A": {"S": [2.46]}}, {"hop": "a copy of another by symmetry", "top_eV": 0.44, "images_height_A": [-4.67, -4.9, -5.47, -5.6, -5.51], "images_eV": [0.3, 0.44, 0.06, 0.01, 0.0], "images_cell_moment_muB": [1.0, 1.0, 3.0, 3.0, 3.0]}, {"minimum_eV": 0.0, "height_A": -5.51, "nearest_neighbours_A": {"S": [3.82, 3.83, 3.84]}}], "higher_paths_tops_eV": [3.02, 3.06]}, "structures": {"about": "Cartesian positions in Å, from r²SCAN+rVV10, of the guest and of 24 of the sheet's atoms about its way.", "cell": [[14.308, 0.0, 0.0], [-7.154, 12.391, 0.0], [0.0, 0.0, 19.0]], "empty": ["Ga 0.00 2.07 1.22", "Ga 0.00 2.07 -1.22", "S 1.79 1.03 2.29", "S 1.79 1.03 -2.29", "S 0.00 4.13 2.29", "S 0.00 4.13 -2.29", "Ga 1.79 -1.03 1.22", "Ga 1.79 -1.03 -1.22", "S -5.36 1.03 2.29", "S -5.37 1.03 -2.29", "Ga -5.36 -1.03 1.22", "Ga -5.37 -1.03 -1.22", "S -3.58 -2.07 2.29", "S -3.58 -2.07 -2.29", "Ga -3.58 2.07 1.22", "Ga -3.58 2.07 -1.22", "S -1.79 1.03 2.29", "S -1.79 1.03 -2.29", "S -3.58 4.13 2.29", "S -3.58 4.13 -2.29", "Ga -1.79 -1.03 1.22", "Ga -1.79 -1.03 -1.22", "S 0.00 -2.07 2.29", "S 0.00 -2.06 -2.29"], "landing_from_above": ["Sb -0.02 -0.01 5.51", "Ga 0.00 2.07 1.22", "Ga 0.00 2.07 -1.22", "S 1.79 1.03 2.29", "S 1.79 1.03 -2.29", "S 0.00 4.13 2.30", "S 0.00 4.13 -2.29", "Ga 1.79 -1.03 1.22", "Ga 1.79 -1.03 -1.22", "S -5.37 1.03 2.29", "S -5.37 1.03 -2.30", "Ga -5.36 -1.03 1.22", "Ga -5.37 -1.03 -1.22", "S -3.58 -2.07 2.30", "S -3.58 -2.06 -2.29", "Ga -3.58 2.07 1.21", "Ga -3.58 2.07 -1.22", "S -1.79 1.04 2.29", "S -1.79 1.03 -2.29", "S -3.58 4.13 2.29", "S -3.58 4.13 -2.30", "Ga -1.79 -1.03 1.22", "Ga -1.79 -1.03 -1.22", "S 0.00 -2.07 2.29", "S 0.00 -2.06 -2.29"], "top_of_the_path": ["Sb -2.09 0.81 0.24", "Ga 0.12 2.02 1.14", "Ga 0.01 2.27 -1.45", "S 1.84 1.03 2.29", "S 1.76 0.99 -2.28", "S -0.08 4.06 2.18", "S 0.05 4.33 -2.47", "Ga 1.81 -1.12 1.38", "Ga 1.74 -1.02 -1.07", "S -5.33 1.14 2.15", "S -5.49 0.98 -2.53", "Ga -5.29 -1.01 1.27", "Ga -5.29 -0.96 -1.18", "S -3.77 -2.24 2.61", "S -3.43 -2.03 -2.04", "Ga -4.10 2.42 0.64", "Ga -3.85 2.44 -1.79", "S -1.53 0.59 2.74", "S -1.90 1.42 -2.44", "S -3.56 4.07 2.12", "S -3.67 4.52 -2.71", "Ga -1.64 -1.56 2.01", "Ga -1.74 -1.72 -0.46", "S 0.35 -2.40 2.73", "S -0.09 -2.00 -2.06"]}, "run_times": ["relaxation with r²SCAN+rVV10 in our DFT code (4 atoms): 8 s on 8 vCPUs (AMD EPYC).", "starting structures, relaxed by the learned potential PET-MAD-S 1.6 (64 atoms): 28 s on 4 vCPUs (AMD EPYC).", "r²SCAN+rVV10 relaxations in our DFT code, with searches for lower electronic states, 19 runs (64 to 65 atoms): 24 to 645 s each on 16 vCPUs (AMD EPYC, Intel Xeon, Intel Xeon 6975P-C).", "a search for resting places and paths, by the learned potential PET-MAD-S 1.6 (65 atoms): 1,182 s on 8 vCPUs (Intel Xeon).", "r²SCAN+rVV10 climbing elastic band in our DFT code, with a search for lower electronic states at its top, 11 runs (65 atoms): 419 to 2,353 s each on 16 vCPUs (AMD EPYC, AMD EPYC 9755, Intel Xeon).", "single points in our DFT code, with searches for lower electronic states, by r²SCAN+rVV10, rev-vdW-DF2, RPBE, 4 runs (1 to 65 atoms): 31 to 432 s each on 16 vCPUs (AMD EPYC).", "HSE06+rVV10 single point in our DFT code, started from r²SCAN+rVV10's, with searches for lower electronic states, 2 runs (65 atoms): 31 to 40 s each on one H100.", "single points in our DFT code, with searches for lower electronic states, by r²SCAN+rVV10 (64 atoms): 41 s on 16 vCPUs (Intel Xeon).", "HSE06+rVV10 single point in our DFT code, started from r²SCAN+rVV10's, with searches for lower electronic states, 2 runs (1 to 64 atoms): 11 to 24 s each on one H200.", "r²SCAN+rVV10 relaxation of the solid metal in our DFT code (2 atoms): 10 s on 8 vCPUs (AMD EPYC)."]}